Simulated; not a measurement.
{"formula": "Ba2Bi2O2S3", "space_group": "C2/m", "property": "effective masses", "method": {"name": "r²SCAN+rVV10 without spin–orbit coupling or phonons, as the bare bands' conductivity masses, averaged over each edge's carriers at 300 K", "program": "The DFT code and BoltzTraP2 26.3.1", "known_error": "Without spin–orbit coupling, masses in compounds of Tl, Pb, Bi, Po or At can be far off, and in our tests on two lead chalcogenides were about four times the measured ones or more."}, "notes": ["A carrier's mass is the harmonic mean over directions.", "The distance to the next band is the least at one k-point, among the states within 0.1 eV of the edge.", "Spin–orbit coupling on its heavy atoms can change the masses markedly.", "Coordinates of k are in the reciprocal axes of the conventional cell.", "The remaining notes are on the crystal's structure and ground state.", "Without spin–orbit coupling, the gap in r²SCAN+rVV10 of a compound of Pb, Bi or Po can be far wider than the real one, as it is in PbTe and Bi₂Te₃.", "With spin–orbit coupling a gap in r²SCAN+rVV10 is usually too narrow, so it needn't be nearer the real one than the gap without."], "values": {"electron_mass_mₑ": 0.47, "electron_masses_by_direction_mₑ": {"along b": 0.17, "at 11° from [101]": 2.2, "at 12° from [10−1]": 5.6}, "electron_density_of_states_mass_mₑ": 1.3, "effective_density_of_conduction_states_at_300_K_per_cm3": 3.8e+19, "conduction_bottom_at": "zone-boundary point k = (1, 0, −0.5)", "distance_to_the_next_conduction_band_eV": 0.88, "hole_mass_mₑ": 0.73, "hole_masses_by_direction_mₑ": {"at 7° from the normal to the bc plane": 0.45, "along b": 0.74, "at 7° from c": 1.7}, "hole_density_of_states_mass_mₑ": 0.91, "effective_density_of_valence_states_at_300_K_per_cm3": 2.2e+19, "valence_top_at": "zone-boundary point k = (1, 0, 0)", "distance_to_the_next_valence_band_eV": 0.98}, "structure": {"cell": {"a": 13.59, "b": 4.06, "c": 9.697, "beta": 124.8}, "sites": [["Ba", "4i", 0.0911, 0, 0.3905], ["Bi", "4i", 0.3139, 0, 0.8697], ["O", "4i", 0.3147, 0, 0.6573], ["S", "2a", 0, 0, 0], ["S", "4i", 0.3581, 0, 0.2723]], "relaxed_in": "r²SCAN+rVV10", "starting_structure": "a calculated one, made by putting other elements into a structure from the Materials Project or the Crystallography Open Database and relaxing it with the learned potential PET-OMat"}, "ground_state": {"method": "r²SCAN+rVV10", "program": "dft", "energy_above_hull_meV_per_atom": 0, "magnetic_order": "none"}, "run_times": {"this_property": ["r²SCAN+rVV10 single point with band energies, 5 runs (9 atoms, 48 k-points): from 6 s (bands at 69 k-points) to 15 s (bands at 320 k-points) on 16 vCPUs (AMD EPYC), summing to 50 s.", "r²SCAN+rVV10 single point with band energies (9 atoms, 48 k-points, bands at 44 k-points): 13 s on 4 vCPUs (AMD EPYC).", "BoltzTraP2, band interpolation and Boltzmann transport (9 atoms, 2 bands, 625 irreducible k-points): 23 s on 4 vCPUs (Intel Xeon).", "Together these used 16 vCPU-minutes."]}}